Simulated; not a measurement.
{"formula": "Ba3ThSe5S2", "space_group": "Imm2", "property": "point defect", "of": {"defect": "Ba vacancy", "site": ["Ba", "2a", 0, 0, 0]}, "method": {"name": "HSE06 supercell at one k-point, with the atoms held where r²SCAN+rVV10 left them after a search in PBEsol, and corrected for its size", "program": "VASP 6.6.1, with our DFT code for the band gap and the permittivities, and pydefect 0.10.1 for the correction"}, "notes": ["Charges from +4 to −2 were calculated, in a supercell of 55 atoms whose images lie 11.7 Å apart. There, at one mean-value k-point, away from Γ, VASP relaxed 20 defect structures with PBEsol, and then, with r²SCAN+rVV10, the best at each charge that the defect held. A relaxation stops, often at its first step in the second functional, once it is predicted to gain under 4 meV more in the first or 8 meV in the second, and that gain is counted. One that runs out of steps may have up to 50 meV left. The size correction (after Kumagai and Oba) uses a static permittivity of 10.3 to 13.3 by axis. Of two sites it is on the one that is lowest at a charge of 0, by 0.72 eV in PBEsol. Its other charges were started only there, and on another site its levels may differ.", "Only the nearest neighbours are listed, so longer bonds may be left out.", "The remaining notes are on the crystal's structure and ground state.", "The gap in r²SCAN+rVV10 is typically 20 to 30% too narrow, by our tests."], "caution": "Some of these results are doubtful; see the notes after them.", "structure": {"cell": {"a": 5.818, "b": 12.45, "c": 9.342}, "sites": [["Ba", "2a", 0, 0, 0], ["Ba", "4d", 0, 0.2625, 0.2986], ["Th", "2b", 0, 0.5, 0.92], ["Se", "2a", 0, 0, 0.3603], ["Se", "4d", 0, 0.2652, 0.9537], ["Se", "4d", 0, 0.4046, 0.6177], ["S", "4c", 0.3196, 0, 0.7088]], "relaxed_in": "r²SCAN+rVV10", "starting_structure": "a calculated one, made by putting other elements into a structure from the Materials Project or the Crystallography Open Database and relaxing it with the learned potential PET-OMat"}, "values": {"host_band_gap_eV": 2.48, "stable_charges": null, "transition_levels": [{"charges": "+2/0", "above_valence_band_eV": null, "below_conduction_band_eV": null}, {"charges": "0/-2", "above_valence_band_eV": null, "below_conduction_band_eV": null}]}, "ground_state": {"method": "r²SCAN+rVV10", "program": "our DFT code", "energy_above_hull_meV_per_atom": 33, "magnetic_order": "none"}, "notes_on_the_results": {"notes": ["VASP then ran HSE06 on four of the defect's structures and on the perfect cell, with the atoms held. Those are the states that were stable in r²SCAN or might become so, and the hybrid hasn't tested any other charge. The valence-band top is the perfect cell's highest level, moved by r²SCAN's step from its k-point to the true top, and the gap of 2.5 eV is HSE06's by our DFT code. These values leave out spin–orbit coupling, which narrows the ground state's gap by 0.05 eV.", "As the Fermi level rises through the gap, the defect's charge seems to go from +2 to 0, then −2. (+2/0) isn't settled, and came out 0.48 eV above the valence-band top and 2.00 eV below the conduction-band bottom. It takes more than one electron at once (negative U), and there the charge +1 lies 0.20 eV higher. (0/−2) isn't settled: at a charge of −1, its hole might trap itself in so polar a crystal, and no distortion that would trap it was calculated. Whatever that state's energy, the charges 0 and −2 cross 0.78 eV above the valence-band top and 1.70 eV below the conduction-band bottom. The charge of 0 may not be stable at all, since the state at a charge of −1 may lie lower.", "Counting from the valence-band top, the study from r²SCAN+rVV10's energies, in the same gap, has (+2/0) at 0.35 eV; (0/−2) unsettled at 0.72 eV. Not all of that study's levels are settled.", "At a charge of 0, one Se atom nearby moves 1.2 Å, and then has 2 Se at 2.38 to 2.45 Å, while one other Se atom moves 1.0 Å towards the site. At a charge of −2, its 2 nearest S (at first 3.30 Å away) move about 0.05 Å outwards, and its 7 nearest Se (at first 3.33 to 3.37 Å away) move by up to 0.2 Å outwards and 0.1 Å inwards. At a charge of +2, one Se atom nearby moves 2.2 Å towards the site, and then has 2 Se at 2.41 Å, while one other Se atom moves 1.5 Å, and 4 atoms have between them formed 2 Se–Se bonds of 2.36 to 2.41 Å.", "The study in r²SCAN has these doubts, which the hybrid hasn't tested. Two or more of the vacancy's holes can bond the anions around it in many ways, and the search began from few of those. In our tests on cations' vacancies a wider one lowered some states by over 1 eV, and changed the stable charges of 25 of 38, mostly by adding a positive one low in the gap. So at the charges that hold that many holes the energy may be too high, and a stable charge or a level may be missing or wrong.", "HSE06 often makes so wide a gap too narrow, by a few tenths of an eV or, in the widest, by over 2 eV, so levels may lie further from one edge or both than is given, and one just inside the true gap may be missed."], "on_the_method": {"known_error": "This sort of defect wasn't checked systematically, but donors' levels deeper than 0.1 eV were 0.3 eV from measured ones on average, and anion vacancies' 0.5 eV."}}, "run_times": {"this_property": ["Our DFT code, r²SCAN single point, 2 runs (11 atoms): 14 s (32 k-points) and 29 s (135 k-points) on 4 vCPUs (Intel Xeon).", "Our DFT code, r²SCAN single point with band energies, 4 runs (11 atoms): from 14 s (32 k-points, bands at 17 k-points) to 38 s (32 k-points, bands at 57 k-points) on 4 vCPUs, summing to 93 s.", "Our DFT code, HSE06 single point with band energies (11 atoms, 32 k-points, bands at 2 k-points): 1.9 min on 16 vCPUs (Intel Xeon).", "Our DFT code, r²SCAN DFPT Γ-point phonons, permittivity and Born charges with their ground state (11 atoms, 45 k-points, further k-points of its own for the field's response): 35 s on 16 vCPUs (AMD EPYC).", "pydefect, finite-size charge corrections, 25 runs: 2 to 3 s each on 4 vCPUs, summing to 52 s.", "Its runs, timed or not, include those on the perfect crystal, and the semilocal search for the defect's structures."]}}